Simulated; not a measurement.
{"formula": "VOF3", "space_group": "P2_1/c", "property": "Raman spectrum", "method": {"name": "harmonic modes at Γ, from force constants by displacements in r²SCAN+rVV10, and Born charges and Raman tensors by perturbation theory in r²SCAN, with Placzek's formula for a powder's areas at 532 nm and 300 K, off resonance", "program": "The DFT code, with our own scripts for the modes, their symmetries and their areas", "known_error": "In our tests on 40 insulators, half of 110 measured Raman lines were met within 1.4%, and nine in ten within 7%; the line of largest area was the one that is measured strongest in 8 of 10 crystals (whose spectra we took from memory), and no efficiency was set against a measured one."}, "notes": ["Strongest means of largest area. Widths aren't calculated, and a narrow line may stand taller.", "Only a few kinds of bond are examined in naming a mode's motion, so it may also stretch others.", "The remaining notes are on the crystal's structure and ground state.", "In our tests on thirteen oxides of pentavalent V, the gap in r²SCAN was from 13% narrower than the measured one to 30% wider, and more often wider."], "values": {"lines_allowed_by_symmetry": 30, "strongest_line_cm-1": 1124, "strongest_line_percent_of_area": 21, "strongest_line_efficiency_1e-9_per_cm_per_sr": 110, "total_efficiency_1e-9_per_cm_per_sr": 530, "lines": [{"frequency_cm-1": 47, "symmetry": "Ag", "area_percent_of_strongest": null, "kinetic_energy_and_motion": "F 55%, V 26%, O 18%"}, {"frequency_cm-1": 60, "symmetry": "Bg", "area_percent_of_strongest": 2, "kinetic_energy_and_motion": "F 69%, V 20%"}, {"frequency_cm-1": 85, "symmetry": "Ag", "area_percent_of_strongest": 17, "kinetic_energy_and_motion": "F 62%, O 33%"}, {"frequency_cm-1": 90, "symmetry": "Bg", "area_percent_of_strongest": 6, "kinetic_energy_and_motion": "O 38%, V 33%, F 29%"}, {"frequency_cm-1": 127, "symmetry": "Ag", "area_percent_of_strongest": 13, "kinetic_energy_and_motion": "F 73%, V 21%"}, {"frequency_cm-1": 147, "symmetry": "Bg", "area_percent_of_strongest": 2, "kinetic_energy_and_motion": "F 67%, V 21%"}, {"frequency_cm-1": 149, "symmetry": "Ag", "area_percent_of_strongest": 5, "kinetic_energy_and_motion": "F 62%, V 35%"}, {"frequency_cm-1": 174, "symmetry": "Bg", "area_percent_of_strongest": "<1", "kinetic_energy_and_motion": "F 65%, V 22%"}, {"frequency_cm-1": 198, "symmetry": "Bg", "area_percent_of_strongest": 3, "kinetic_energy_and_motion": "F 92%"}, {"frequency_cm-1": 212, "symmetry": "Ag", "area_percent_of_strongest": 6, "kinetic_energy_and_motion": "O 47%, V 29%, F 24%"}, {"frequency_cm-1": 217, "symmetry": "Ag", "area_percent_of_strongest": 7, "kinetic_energy_and_motion": "F 86%"}, {"frequency_cm-1": 217, "symmetry": "Bg", "area_percent_of_strongest": 20, "kinetic_energy_and_motion": "F 45%, O 39%, V 16%"}, {"frequency_cm-1": 224, "symmetry": "Bg", "area_percent_of_strongest": 9, "kinetic_energy_and_motion": "F 44%, O 28%, V 28%"}, {"frequency_cm-1": 232, "symmetry": "Ag", "area_percent_of_strongest": 33, "kinetic_energy_and_motion": "F 80%, O 16%"}, {"frequency_cm-1": 241, "symmetry": "Ag", "area_percent_of_strongest": 15, "kinetic_energy_and_motion": "F 68%, V 22%"}, {"frequency_cm-1": 307, "symmetry": "Bg", "area_percent_of_strongest": 13, "kinetic_energy_and_motion": "F 78%, V 16%"}, {"frequency_cm-1": 330, "symmetry": "Ag", "area_percent_of_strongest": 45, "kinetic_energy_and_motion": "O 53%, F 34%"}, {"frequency_cm-1": 351, "symmetry": "Bg", "area_percent_of_strongest": 6, "kinetic_energy_and_motion": "F 51%, O 43%"}, {"frequency_cm-1": 357, "symmetry": "Ag", "area_percent_of_strongest": 14, "kinetic_energy_and_motion": "V 41%, F 31%, O 28%"}, {"frequency_cm-1": 363, "symmetry": "Bg", "area_percent_of_strongest": 5, "kinetic_energy_and_motion": "V 37%, F 35%, O 28%"}, {"frequency_cm-1": 415, "symmetry": "Ag", "area_percent_of_strongest": 4, "kinetic_energy_and_motion": "F 97%"}, {"frequency_cm-1": 418, "symmetry": "Bg", "area_percent_of_strongest": "<1", "kinetic_energy_and_motion": "F 97%"}, {"frequency_cm-1": 537, "symmetry": "Ag", "area_percent_of_strongest": 25, "kinetic_energy_and_motion": "F 90%"}, {"frequency_cm-1": 544, "symmetry": "Bg", "area_percent_of_strongest": 5, "kinetic_energy_and_motion": "F 88%"}, {"frequency_cm-1": 646, "symmetry": "Ag", "area_percent_of_strongest": 39, "kinetic_energy_and_motion": "F 67%, V 31%"}, {"frequency_cm-1": 701, "symmetry": "Bg", "area_percent_of_strongest": 12, "kinetic_energy_and_motion": "F 68%, V 32%"}, {"frequency_cm-1": 758, "symmetry": "Ag", "area_percent_of_strongest": 40, "kinetic_energy_and_motion": "F 70%, V 30%"}, {"frequency_cm-1": 762, "symmetry": "Bg", "area_percent_of_strongest": 7, "kinetic_energy_and_motion": "F 71%, V 28%"}, {"frequency_cm-1": 1124, "symmetry": "Ag", "area_percent_of_strongest": 100, "kinetic_energy_and_motion": "O 75%, V 24%; stretches V–O"}, {"frequency_cm-1": 1125, "symmetry": "Bg", "area_percent_of_strongest": 19, "kinetic_energy_and_motion": "O 76%, V 24%; stretches V–O"}], "optical_modes_by_where_symmetry_allows_them": {"Raman": "15Ag + 15Bg", "infrared": "14Au + 13Bu"}, "mean_electronic_permittivity": 2.62}, "structure": {"cell": {"a": 5.483, "b": 4.991, "c": 9.255, "beta": 91.19}, "sites": [["V", "4e", 0.1746, 0.0836, 0.3758], ["O", "4e", 0.3029, 0.1664, 0.9406], ["F", "4e", 0.0478, 0.2066, 0.2102], ["F", "4e", 0.1537, 0.6365, 0.0458], ["F", "4e", 0.4105, 0.6105, 0.8146]], "relaxed_in": "r²SCAN+rVV10", "starting_structure": "a measured one from the Crystallography Open Database"}, "ground_state": {"method": "r²SCAN+rVV10", "program": "dft", "energy_above_hull_meV_per_atom": 0, "magnetic_order": "none"}, "notes_on_the_results": {"notes": ["Its lines under 50 cm⁻¹ aren't counted among the strongest, in the shares or in the efficiencies. They lie close to the laser's own line, and their areas go nearly as the inverse square of an unsure frequency. As calculated, and in percent of the strongest line above 50 cm⁻¹, the area is 8 at 47 cm⁻¹.", "In the vibration at 1124 cm⁻¹, with the largest move of an atom taken as 0.1 Å, the first-order changes of length include +0.13 Å for V–O (1.55 Å long).", "For the three strongest lines above 50 cm⁻¹, the sites with at least 15% of the kinetic energy are: O (75%) and V (24%) in the Ag line at 1124 cm⁻¹; O (53%) in the Ag line at 330 cm⁻¹; F3 (69%) and V (30%) in the Ag line at 758 cm⁻¹. An element's sites are numbered in the structure's order.", "A separate calculation of its harmonic spectrum, by frozen waves, found no imaginary mode at its own wavevectors."]}, "run_times": {"this_property": ["r²SCAN+rVV10 finite-difference Γ-point phonons with their ground state (20 atoms, 36 k-points): 75 s on 16 vCPUs (AMD EPYC).", "r²SCAN DFPT permittivity and Born charges with their ground state (20 atoms, 36 k-points, further k-points of its own for the field's response): 8 s on 16 vCPUs (AMD EPYC).", "r²SCAN DFPT Raman tensors and χ⁽²⁾ with their ground state (20 atoms, 24 k-points, further k-points of its own for the field's response): 42 s on 16 vCPUs (AMD EPYC).", "Together these used 33 vCPU-minutes."]}}